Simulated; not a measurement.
{"formula": "MgRhPtSn", "space_group": "I-4m2", "property": "plasma frequency and Fermi velocity", "method": {"name": "r²SCAN", "program": "The DFT code and BoltzTraP2 26.3.1", "known_error": "In our tests on 28 metals, its plasma frequencies missed the measured ones by 13% in the median and were mostly too high, most of all in the magnets Fe and FeSn, at 1.7 and 2.6 times the measured."}, "notes": ["BoltzTraP2 interpolated the bands from 301 irreducible k-points. The sums over the Fermi surface are at 300 K, without spin–orbit coupling. The plasma frequency is Drude's, unscreened. All electrons are taken to have one mean free path λ, which isn't calculated. Correlations that make electrons heavier are left out."], "structure": {"cell": {"a": 4.223, "c": 7.225}, "sites": [["Mg", "2a", 0, 0, 0], ["Rh", "2c", 0, 0.5, 0.25], ["Pt", "2d", 0, 0.5, 0.75], ["Sn", "2b", 0, 0, 0.5]], "relaxed_in": "r²SCAN", "starting_structure": "a calculated one from the Alexandria database"}, "values": {"plasma_frequency_eV": 6.17, "rms_fermi_velocity_1e5_m_per_s": 9.52, "resistivity_times_mean_free_path_1e-16_ohm_m2": 12.9, "lowest_plasma_frequency_eV": 4.65, "highest_plasma_frequency_eV": 8.43, "resistivity_times_mean_free_path_along_best_axis_1e-16_ohm_m2": 7.1, "resistivity_times_mean_free_path_along_worst_axis_1e-16_ohm_m2": 21.8}, "ground_state": {"method": "r²SCAN", "program": "dft", "energy_above_hull_meV_per_atom": 59, "magnetic_order": "none"}, "notes_on_the_results": {"notes": ["The plasma frequency is 4.65 eV in the ab plane and 8.43 along c, with a root mean square of 6.17. On their own k-mesh, these sums have 0.26 states per eV and atom at the Fermi level.", "The resistivity times λ is 21.8 × 10⁻¹⁶ Ω m² in the ab plane and 7.10 along c, with a harmonic mean of 12.9."]}, "run_times": {"this_property": ["r²SCAN single point with band energies, 3 runs (4 atoms, 9×9×9 k-mesh): from 12 s (bands at 114 k-points) to 18 s (bands at 320 k-points) on 4 vCPUs (AMD EPYC), summing to 44 s.", "BoltzTraP2, band interpolation and Boltzmann transport, 2 runs (4 atoms, 4 bands): 5 s (301 irreducible k-points) and 6 s (114 irreducible k-points) on 4 vCPUs (AMD EPYC).", "Together these used 3.7 vCPU-minutes."]}}